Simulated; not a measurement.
{"formula": "Pt2ZrIn", "space_group": "Fm-3m", "property": "surface energy and work function", "of": {"face": "(1 1 1)", "termination": "half a plane of In, with Pt at 0.95 Å beneath it as cut"}, "method": {"name": "r²SCAN on a slab", "program": "dft", "known_error": "In our r²SCAN tests, work functions were 0.2 eV too low on average and up to 0.7 (37 faces of 16 crystals), and five elements' mean surface energies within 21% of measurement; compounds' are untested."}, "notes": ["The surface stress is rough: in our test on one face of a metal, it went from 0.8 to 1.9 N/m with the mesh and the thickness.", "The cut leaves half of one plane on each side, and a face that ends in a whole plane can have very different values.", "The cut breaks 21.1 Pt–In (2.86 Å), 15.8 Pt–Pt (3.31 Å), 15.8 Zr–In (3.31 Å) and 10.6 Pt–Zr (2.86 Å) bonds per nm², for the two new faces together.", "The slab is bare and stoichiometric. A learned potential (PET-OMat) chose its cut and starting positions, from which r²SCAN relaxed it, with its middle held. A reconstruction may have been missed, and no other thickness was tried.", "The values leave out spin–orbit coupling."], "structure": {"cell": {"a": 6.614}, "sites": [["Pt", "8c", 0.25, 0.25, 0.25], ["Zr", "4a", 0, 0, 0], ["In", "4b", 0.5, 0.5, 0.5]], "relaxed_in": "r²SCAN", "starting_structure": "a calculated one from the Materials Project", "slab": {"atoms": 32, "thickness_A": 15.3, "surface_cell": {"a": 4.68, "b": 8.1, "gamma": 90.0}}}, "values": {"surface_energy_J_per_m2": 1.3, "work_function_eV": 4.53, "tensile_surface_stress_averaged_over_directions_N_per_m": 2.1, "outer_atoms_move_out_from_slab_middle_A": {"In": -0.15}}, "ground_state": {"method": "r²SCAN", "program": "dft", "energy_above_hull_meV_per_atom": 58, "magnetic_order": "none"}, "notes_on_the_results": {"notes": ["Another cut of this face gives 1.41 J/m², as the mean of its two sides."]}, "run_times": {"this_property": ["The learned potential PET-OMat, first guess at the structure, which DFT may not use (4 atoms): 13 s on 4 vCPUs (AMD EPYC).", "The learned potential PET-OMat, screening and relaxations of candidate slabs, 3 runs (at most 112 atoms): from 28 s (1 face) to 78 s (8 faces) on 16 vCPUs, summing to 2.6 min.", "r²SCAN relaxation in a fixed cell, 4 runs (cell with vacuum, 5 steps): from 19 s (16 atoms, 64 k-points) to 42 s (32 atoms, 40 k-points) on 16 vCPUs (AMD EPYC), summing to 2.1 min.", "r²SCAN single point, 5 runs: from 16 s (16 atoms, 144 k-points, cell with vacuum) to 51 s (32 atoms, 84 k-points, cell with vacuum) on 16 vCPUs (AMD EPYC), summing to 2.9 min.", "r²SCAN single point, 3 runs (4 atoms): from 34 s (2,448 k-points) to 71 s (3,024 k-points) on 4 vCPUs (AMD EPYC), summing to 2.4 min.", "Together these used 2.2 vCPU-hours.", "These runs were for 4 cuts of its faces together."]}}